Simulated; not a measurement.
{"formula": "Ti3Sb2(PO4)6", "space_group": "R3", "property": "band gap under pressure", "method": {"name": "r²SCAN, from cells of slightly less and more volume with the shape and atoms relaxed, at 0 K", "program": "dft", "known_error": "In our tests of r²SCAN on nine mostly stiff crystals without moments, the gap's dE/d ln V was on average 1.0 eV from the measured one and its dE/dP 7 meV per GPa, though a soft crystal's error per GPa can be many times that."}, "notes": ["The slopes leave out spin–orbit coupling, which can change them.", "The remaining notes are on the crystal's structure and ground state.", "The gap in r²SCAN is typically 20 to 30% too narrow, by our tests."], "caution": "Some of these results are doubtful; see the notes after them.", "values": {"gap_slope_with_pressure_meV_per_GPa": 36.0, "gap_slope_with_log_volume_eV": -1.78, "least_direct_gap_slope_with_log_volume_eV": -1.46, "hydrostatic_bulk_modulus_GPa": 49.3}, "structure": {"cell": {"a": 8.398, "c": 22.856}, "sites": [["Ti", "3a", 0, 0, 0], ["Ti", "3a", 0, 0, 0.2062], ["Ti", "3a", 0, 0, 0.5249], ["Sb", "3a", 0, 0, 0.3751], ["Sb", "3a", 0, 0, 0.8193], ["P", "9b", -0.0024, 0.3554, 0.9469], ["P", "9b", 0.0156, 0.7242, 0.1049], ["O", "9b", 0.0008, 0.4543, 0.0015], ["O", "9b", 0.0162, 0.8365, 0.4447], ["O", "9b", 0.052, 0.833, 0.049], ["O", "9b", 0.0502, 0.8427, 0.158], ["O", "9b", 0.0718, 0.8494, 0.7713], ["O", "9b", 0.1546, 0.4748, 0.2312], ["O", "9b", 0.1817, 0.4565, 0.621], ["O", "9b", 0.1874, 0.4502, 0.9174]], "relaxed_in": "r²SCAN", "starting_structure": "a calculated one from the Alexandria database"}, "ground_state": {"method": "r²SCAN", "program": "dft", "energy_above_hull_meV_per_atom": 70, "band_gap_eV": 2.77, "band_gap_with_spin_orbit_eV": 2.76, "magnetic_order": "none"}, "notes_on_the_results": {"notes": ["With 2% less and more volume (steps of 0.02 in ln V), and the shape and atoms relaxed, the pressure changes by +1.03 and −0.94 GPa, which is a bulk modulus of 49.3 GPa. Each 1% of volume changes a by 0.39% and c by 0.22%.", "The r²SCAN gap changes by +36 meV when squeezed and by −35 meV when stretched, so dE/d ln V is −1.78 eV and dE/dP is 36.0 meV per GPa.", "The least direct gap changes by +28 meV when squeezed and by −30 meV when stretched, so its dE/d ln V is −1.46 eV and its dE/dP is 29.7 meV per GPa.", "Its elastic constants didn't settle whether the structure is mechanically stable, and these results are for it with its symmetry kept."]}, "run_times": {"this_property": ["r²SCAN relaxation in a fixed cell, 7 runs (35 atoms, 98 k-points): from 38 s (6 steps) to 2.0 min (8 steps) on 16 vCPUs, summing to 8.6 min.", "r²SCAN single point with band energies, 3 runs (35 atoms, 25 k-points, bands at 31 k-points): 25 to 32 s each on 16 vCPUs (Intel Xeon), summing to 89 s.", "Together these used 2.7 vCPU-hours."]}}